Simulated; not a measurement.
{"formula": "Y7O6F9", "space_group": "C2", "property": "spin–orbit splittings at the band edges", "method": {"name": "r²SCAN with spin–orbit coupling", "program": "dft", "known_error": "In our tests on 11 semiconductors with no atom heavier than tellurium, r²SCAN's split-off energies were typically 5% under the measured ones (in Carrier and Wei, arXiv:cond-mat/0403409), while its gaps are usually too narrow, and its spin splittings have had only one test against measurement (Sakano et al., arXiv:1205.3005)."}, "notes": ["The bands, and so the gap, were made self-consistent with spin–orbit coupling, with no atom moved.", "Coordinates of k are in the reciprocal axes of the conventional cell.", "The remaining notes are on the crystal's structure and ground state.", "The gap in r²SCAN is typically 20 to 30% too narrow, by our tests."], "values": {"r²SCAN_gap_without_the_coupling_eV": 5.6, "r²SCAN_gap_with_the_coupling_eV": 5.6, "valence_top_at": "zone-boundary point k = (0, 0, 0.5)", "conduction_bottom_at": "Γ", "valence_spin_splitting_meV": 0, "valence_spin_splitting_coefficient_α_eV_Å": "under 0.05", "conduction_spin_splitting_meV": 0, "conduction_spin_splitting_coefficient_α_eV_Å": "under 0.05"}, "structure": {"cell": {"a": 38.525, "b": 5.526, "c": 5.437, "beta": 90.17}, "sites": [["Y", "4c", 0.0352, 0.0018, 0.2102], ["Y", "4c", 0.0352, 0.5028, 0.7912], ["Y", "4c", 0.1063, 0.0326, 0.7995], ["Y", "4c", 0.1061, 0.5282, 0.2069], ["Y", "4c", 0.1764, 0.5, 0.7887], ["Y", "4c", 0.1771, 0.9743, 0.2112], ["Y", "4c", 0.2495, 0.0494, 0.7761], ["O", "2a", 0, 0.2408, 0], ["O", "2a", 0, 0.7405, 0], ["O", "4c", 0.0718, 0.2768, 0.0186], ["O", "4c", 0.0716, 0.7773, 0.9849], ["O", "4c", 0.1431, 0.7519, 0.976], ["O", "4c", 0.1451, 0.2517, 0.0319], ["O", "4c", 0.216, 0.7701, 0.9618], ["F", "2b", 0, 0.3201, 0.5], ["F", "2b", 0, 0.8191, 0.5], ["F", "4c", 0.0658, 0.1769, 0.5291], ["F", "4c", 0.0659, 0.678, 0.4732], ["F", "4c", 0.1306, 0.3685, 0.5575], ["F", "4c", 0.1325, 0.8609, 0.4572], ["F", "4c", 0.1941, 0.6153, 0.4074], ["F", "4c", 0.1947, 0.132, 0.5932], ["F", "4c", 0.2144, 0.2703, 0.047], ["F", "4c", 0.2498, 0.4238, 0.6127]], "relaxed_in": "r²SCAN", "starting_structure": "a calculated one from the Materials Project"}, "ground_state": {"method": "r²SCAN", "program": "dft", "energy_above_hull_meV_per_atom": 13, "magnetic_order": "none"}, "notes_on_the_results": {"notes": ["Without the coupling, neither edge is a threefold level that lies clear of the other bands, so no split-off energy is given.", "Spins at the valence edge: the band's two branches lie within 1 meV of each other. Near the zone-boundary point k = (0, 0, 0.5) they have no splitting that is linear in k, or one with a coefficient under 0.05 eV Å.", "Spins at the conduction edge: the band's two branches lie within 1 meV of each other. Near Γ they have no splitting that is linear in k, or one with a coefficient under 0.05 eV Å. The fit gives about 0.013, which is too small to be resolved here."]}, "run_times": {"this_property": ["r²SCAN+SOC single point with band energies (44 atoms, 25 k-points, with a search for the band edges over many further k-points): 3.7 min on 16 vCPUs (AMD EPYC)."]}}